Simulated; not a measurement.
{"formula": "InAlS3", "space_group": "Cmc2_1", "property": "Raman spectrum", "method": {"name": "harmonic modes at Γ, from force constants by displacements in r²SCAN+rVV10, and Born charges and Raman tensors by perturbation theory in r²SCAN, with Placzek's formula for a powder's areas at 532 nm and 300 K, off resonance", "program": "The DFT code, with our own scripts for the modes, their symmetries and their areas", "known_error": "In our tests on 40 insulators, half of 110 measured Raman lines were met within 1.4%, and nine in ten within 7%; the line of largest area was the one that is measured strongest in 8 of 10 crystals (whose spectra we took from memory), and no efficiency was set against a measured one."}, "notes": ["Strongest means of largest area. Widths aren't calculated, and a narrow line may stand taller.", "Only a few kinds of bond are examined in naming a mode's motion, so it may also stretch others.", "Stability away from Γ wasn't calculated.", "The remaining notes are on the crystal's structure and ground state.", "The gap in r²SCAN+rVV10 is typically 20 to 30% too narrow, by our tests."], "caution": "Some of these results are doubtful; see the notes after them.", "structure": {"cell": {"a": 3.756, "b": 18.111, "c": 6.151}, "sites": [["In", "4a", 0, 0.1163, 0], ["Al", "4a", 0, 0.3294, 0.0484], ["S", "4a", 0, 0.1085, 0.3883], ["S", "4a", 0, 0.2328, 0.7684], ["S", "4a", 0, 0.4346, 0.2968]], "relaxed_in": "r²SCAN+rVV10", "starting_structure": "a calculated one from the Alexandria database"}, "values": {"lines_allowed_by_symmetry": 27, "strongest_line_cm-1": 325, "strongest_line_percent_of_area": 32, "strongest_line_efficiency_1e-9_per_cm_per_sr": 1400, "total_efficiency_1e-9_per_cm_per_sr": 4300, "lines": [{"frequency_cm-1": 45, "symmetry": "A1", "area_percent_of_strongest": null, "kinetic_energy_and_motion": "In 78%, S 21%"}, {"frequency_cm-1": 51, "symmetry": "A2", "area_percent_of_strongest": 5, "kinetic_energy_and_motion": "In 70%, S 23%"}, {"frequency_cm-1": 58, "symmetry": "B2", "area_percent_of_strongest": 3, "kinetic_energy_and_motion": "In 60%, S 34%"}, {"frequency_cm-1": 101, "symmetry": "B2", "area_percent_of_strongest": 5, "kinetic_energy_and_motion": "In 43%, S 36%, Al 21%"}, {"frequency_cm-1": 103, "symmetry": "B1", "area_percent_of_strongest": 16, "kinetic_energy_and_motion": "S 44%, In 37%, Al 19%"}, {"frequency_cm-1": 105, "symmetry": "A2", "area_percent_of_strongest": 2, "kinetic_energy_and_motion": "S 43%, Al 42%, In 15%"}, {"frequency_cm-1": 162, "symmetry": "A1", "area_percent_of_strongest": 22, "kinetic_energy_and_motion": "S 65%, In 21%"}, {"frequency_cm-1": 164, "symmetry": "A1", "area_percent_of_strongest": 32, "kinetic_energy_and_motion": "S 62%, Al 32%"}, {"frequency_cm-1": 195, "symmetry": "B1", "area_percent_of_strongest": 7, "kinetic_energy_and_motion": "S 89%; stretches Al–S"}, {"frequency_cm-1": 195, "symmetry": "A2", "area_percent_of_strongest": 2, "kinetic_energy_and_motion": "S 96%"}, {"frequency_cm-1": 199, "symmetry": "A1", "area_percent_of_strongest": 8, "kinetic_energy_and_motion": "S 97%; stretches Al–S"}, {"frequency_cm-1": 220, "symmetry": "B2", "area_percent_of_strongest": "<1", "kinetic_energy_and_motion": "S 92%"}, {"frequency_cm-1": 261, "symmetry": "A1", "area_percent_of_strongest": 27, "kinetic_energy_and_motion": "Al 55%, S 41%; stretches Al–S"}, {"frequency_cm-1": 268, "symmetry": "B2", "area_percent_of_strongest": 4, "kinetic_energy_and_motion": "S 92%"}, {"frequency_cm-1": 280, "symmetry": "B2", "area_percent_of_strongest": 2, "kinetic_energy_and_motion": "S 70%, Al 22%"}, {"frequency_cm-1": 287, "symmetry": "A1", "area_percent_of_strongest": 3, "kinetic_energy_and_motion": "S 66%, Al 18%, In 17%; stretches Al–S and In–S"}, {"frequency_cm-1": 302, "symmetry": "A2", "area_percent_of_strongest": 1, "kinetic_energy_and_motion": "S 53%, Al 46%; stretches Al–S"}, {"frequency_cm-1": 305, "symmetry": "B1", "area_percent_of_strongest": 2, "kinetic_energy_and_motion": "Al 57%, S 42%; stretches Al–S"}, {"frequency_cm-1": 316, "symmetry": "B2", "area_percent_of_strongest": 3, "kinetic_energy_and_motion": "S 73%, Al 23%; stretches In–S"}, {"frequency_cm-1": 325, "symmetry": "A1", "area_percent_of_strongest": 100, "kinetic_energy_and_motion": "S 84%; stretches In–S"}, {"frequency_cm-1": 337, "symmetry": "B2", "area_percent_of_strongest": 7, "kinetic_energy_and_motion": "Al 58%, S 23%, In 19%; stretches Al–S"}, {"frequency_cm-1": 337, "symmetry": "A2", "area_percent_of_strongest": "<1", "kinetic_energy_and_motion": "S 85%; stretches In–S"}, {"frequency_cm-1": 338, "symmetry": "B1", "area_percent_of_strongest": 11, "kinetic_energy_and_motion": "S 85%; stretches In–S"}, {"frequency_cm-1": 349, "symmetry": "B2", "area_percent_of_strongest": 2, "kinetic_energy_and_motion": "S 55%, Al 40%; stretches Al–S"}, {"frequency_cm-1": 364, "symmetry": "A1", "area_percent_of_strongest": 36, "kinetic_energy_and_motion": "S 57%, Al 32%; stretches In–S and Al–S"}, {"frequency_cm-1": 390, "symmetry": "B2", "area_percent_of_strongest": "<1", "kinetic_energy_and_motion": "S 85%; stretches In–S"}, {"frequency_cm-1": 403, "symmetry": "A1", "area_percent_of_strongest": 8, "kinetic_energy_and_motion": "S 68%, Al 27%; stretches Al–S and In–S"}], "optical_modes_by_where_symmetry_allows_them": {"Raman": "5A2", "Raman and infrared": "9A1 + 4B1 + 9B2"}, "mean_electronic_permittivity": 5.99}, "ground_state": {"method": "r²SCAN+rVV10", "program": "dft", "energy_above_hull_meV_per_atom": 77, "magnetic_order": "none"}, "notes_on_the_results": {"notes": ["Its lines under 50 cm⁻¹ aren't counted among the strongest, in the shares or in the efficiencies. They lie close to the laser's own line, and their areas go nearly as the inverse square of an unsure frequency. As calculated, and in percent of the strongest line above 50 cm⁻¹, the area is 28 at 45 cm⁻¹.", "In the vibration at 325 cm⁻¹, with the largest move of an atom taken as 0.1 Å, the first-order changes of length include +0.01 to +0.07 Å for In–S (2.39 to 2.55 Å long, and changing most at 2.44) and −0.07 to +0.05 Å for Al–S (2.40 to 2.57 Å long, and changing most at 2.45).", "For the three strongest lines above 50 cm⁻¹, the sites with at least 15% of the kinetic energy are: S3 (58%) and S2 (19%) in the A1 line at 325 cm⁻¹; Al (32%), S1 (29%) and S2 (23%) in the A1 line at 364 cm⁻¹; Al (32%), S3 (31%) and S1 (23%) in the A1 line at 164 cm⁻¹. An element's sites are numbered in the structure's order.", "With a least direct gap of only 2.54 eV in r²SCAN+rVV10, the Raman strengths are rough, and in our test a gap of 1.2 eV gave ZnO the wrong strongest line. They grow fast as a gap narrows, so any error in the gap shows in them, and a laser of 2.33 eV that is near the real gap, or above it, gives other strengths, by resonance.", "Polar modes are given at their transverse frequencies, with only the Raman area that is scattered within about 15 cm⁻¹ of those. Their longitudinal and oblique waves scatter at other frequencies, up to 426 cm⁻¹, and are left out of the lines, the total and the shares.", "The remaining notes are on the crystal's structure and ground state.", "Another structure of this formula, one from the Materials Project in space group P6_1, lies 73 meV per atom below the crystal."]}, "run_times": {"this_property": ["r²SCAN+rVV10 finite-difference Γ-point phonons with their ground state (10 atoms, 80 k-points): 52 s on 16 vCPUs (Intel Xeon).", "r²SCAN DFPT permittivity and Born charges with their ground state (10 atoms, 80 k-points, further k-points of its own for the field's response): 17 s on 16 vCPUs (AMD EPYC).", "r²SCAN DFPT Raman tensors and χ⁽²⁾ with their ground state (10 atoms, 48 k-points, 162-point k-mesh for the density and further k-points of its own for the field's response): 60 s on 16 vCPUs (AMD EPYC).", "Together these used 34 vCPU-minutes."]}}